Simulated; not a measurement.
{"formula": "Mg5PdZn4", "space_group": "P4/mmm", "property": "plasma frequency and Fermi velocity", "method": {"name": "r²SCAN", "program": "The DFT code and BoltzTraP2 26.3.1", "known_error": "In our tests on 28 metals, its plasma frequencies missed the measured ones by 13% in the median and were mostly too high, most of all in the magnets Fe and FeSn, at 1.7 and 2.6 times the measured."}, "notes": ["BoltzTraP2 interpolated the bands from 5220 irreducible k-points. The sums over the Fermi surface are at 300 K, without spin–orbit coupling. The plasma frequency is Drude's, unscreened. All electrons are taken to have one mean free path λ, which isn't calculated. Correlations that make electrons heavier are left out."], "values": {"plasma_frequency_eV": 7.28, "rms_fermi_velocity_1e5_m_per_s": 10.9, "resistivity_times_mean_free_path_1e-16_ohm_m2": 10.7, "lowest_plasma_frequency_eV": 6.59, "highest_plasma_frequency_eV": 7.6, "resistivity_times_mean_free_path_along_best_axis_1e-16_ohm_m2": 9.99, "resistivity_times_mean_free_path_along_worst_axis_1e-16_ohm_m2": 12.4}, "structure": {"cell": {"a": 3.237, "c": 16.235}, "sites": [["Mg", "1a", 0, 0, 0], ["Mg", "2g", 0, 0, 0.2041], ["Mg", "2g", 0, 0, 0.408], ["Pd", "1d", 0.5, 0.5, 0.5], ["Zn", "2h", 0.5, 0.5, 0.1012], ["Zn", "2h", 0.5, 0.5, 0.3079]], "relaxed_in": "r²SCAN", "starting_structure": "a calculated one from the Alexandria database"}, "ground_state": {"method": "r²SCAN", "program": "dft", "energy_above_hull_meV_per_atom": 56, "magnetic_order": "none"}, "notes_on_the_results": {"notes": ["The plasma frequency is 7.60 eV in the ab plane and 6.59 along c, with a root mean square of 7.28. On their own k-mesh, these sums have 0.29 states per eV and atom at the Fermi level.", "The resistivity times λ is 9.99 × 10⁻¹⁶ Ω m² in the ab plane and 12.4 along c, with a harmonic mean of 10.7."]}, "run_times": {"this_property": ["r²SCAN single point with band energies (10 atoms, 288 k-points, bands at 56 k-points): 16 s on 4 vCPUs (AMD EPYC).", "r²SCAN single point with band energies, 12 runs (10 atoms, 288 k-points): from 10 s (bands at 304 k-points) to 33 s (bands at 1,965 k-points) on 16 vCPUs (AMD EPYC), summing to 3.9 min.", "BoltzTraP2, band interpolation and Boltzmann transport, 5 runs (10 atoms, 6 bands): from 14 s (56 irreducible k-points) to 45 s (1,965 irreducible k-points) on 4 vCPUs (AMD EPYC), summing to 1.8 min.", "BoltzTraP2, band interpolation and Boltzmann transport (10 atoms, 6 bands, 5,220 irreducible k-points): 2.5 min on 32 vCPUs (AMD EPYC).", "Together these used 2.5 vCPU-hours."]}}